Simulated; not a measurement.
{"formula": "Ti5NiSb3", "space_group": "P6_3/mcm", "property": "altermagnetism and spin splitting", "method": {"name": "r²SCAN", "program": "dft", "known_error": "Its classing of a given order agreed with a second analysis for all 137 antiferromagnets in our tests, so it is as sure as the calculated order and structure."}, "notes": ["In the calculated order, spins are parallel out to 5.43 Å, and opposed in half of the Ni–Ni pairs at 8.15 Å and in 2/3 at 8.59 Å. The real crystal's pattern can be another.", "The values leave out spin–orbit coupling."], "caution": "The crystal's structure or ground state is in some doubt; see the notes after the results.", "values": {"is_altermagnet": false, "largest_spin_moment_within_a_sphere_μB": 0.19}, "structure": {"cell": {"a": 8.149, "c": 5.427}, "sites": [["Ti", "4d", "1/3", "2/3", 0], ["Ti", "6g", 0.259, 0, 0.25], ["Ni", "2b", 0, 0, 0], ["Sb", "6g", 0.6139, 0, 0.25]], "relaxed_in": "r²SCAN", "starting_structure": "a calculated one from the Materials Cloud three-dimensional crystals database, as copied in the data set Massive Atomic Diversity"}, "ground_state": {"method": "r²SCAN", "program": "dft", "energy_above_hull_meV_per_atom": 4, "magnetic_order": "antiferromagnetic", "kind_of_order_is_decided_in_this_method": false}, "notes_on_the_results": {"notes": ["It isn't an altermagnet, since a translation takes one spin's atoms to the other's, which makes the two spins' bands the same at every k-point. None of the orders that were searched is one.", "The remaining notes are on the crystal's structure and ground state.", "The magnetic order is undecided, since the lowest states are too close to rank with confidence. DFT often gives a metal weak moments that the real one lacks, so this one's may not be real."]}}